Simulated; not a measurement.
{"material": "amorphous Si₈₂P₁₈ oxide", "family": "silicate glasses and oxynitrides", "design": {"base": "Si", "second": "P", "second_percent": 18, "third": null, "third_percent": 0, "fourth": null, "fourth_percent": 0, "nitrogen": 0}, "nominal_atomic_percent": {"O": 67.64, "P": 5.83, "Si": 26.54}, "method": "One cell of this glass, which learned potentials quenched from the melt and DFT then relaxed. One cell's values scatter about the glass's. Springs kept the hot anions from pairing. So fast a quench leaves more disorder than a real glass has, and the composition may really crystallise or unmix. VASP then calculated the cells in r²SCAN+rVV10 at one k-point, without spin. A learned potential proposes how the ions follow a strain or a field, and directions in which it slides are pinned. That can leave one cell's modulus a fifth too high. The moduli are Voigt's averages, an upper bound. Neighbours are counted within 1.32 times the cation's usual distance to its three nearest anions, and their means are over the cations. The mean bond length averages each kind of bond's median. The formation energy is from the elements' crystals and molecules, with no correction. The electrons' responses are plain r²SCAN's. The spectrum is of independent electrons on a finer mesh, with the empty bands raised by HSE06's shift. Tauc's line is fitted where α is 30,000 to 200,000 per cm, and no gap is given where it ends well below the cells' lowest transitions. The index is at 633 nm, from ε∞ in a finite field, with that spectrum's dispersion.", "check_against_measurements": {"summary": "Against measurements on dense films and bulk glasses of oxides and oxynitrides, this method's mean error, and its root-mean-square error in a change, were: density 1% low and 5% (45 cases); Young's modulus 18% low and 21% (29 cases); index 1% high and 3% (34 cases); dielectric constant κ 3% low and 37% (76 cases); Tauc gap 13% low and 23% (31 cases, and 1 with no value). Over amorphous materials of all sorts, they were 1% high and 2% for 50 bond lengths, and 1% high and 13% for 53 coordination numbers. No formation energy or thermal conductivity was compared.", "properties": {"density": {"bar": "met", "least_change_taken_as_resolved": "12%"}, "Young's modulus": {"bar": "missed, with an error in a change of 21% (23% among films), against a bar of 11% and 64% for predicting no change", "least_change_taken_as_resolved": "26%"}, "refractive index": {"bar": "missed, with an error in a change of 4.1% among films, against a bar of 3.5% and 19% for predicting no change", "least_change_taken_as_resolved": "7%"}, "dielectric constant κ": {"bar": "missed, with an error in a change of 37% (45% among films), against a bar of 15% and 90% for predicting no change", "least_change_taken_as_resolved": "57%"}, "Tauc gap": {"bar": "missed, with an error in a change of 23%, against a bar of 9% and 39% for predicting no change", "least_change_taken_as_resolved": "26%"}, "mean bond length": {"bar": "missed, with an error in a change of 2.7% among films, against a bar of 2% and 22% for predicting no change", "least_change_taken_as_resolved": "4%"}, "mean coordination number": {"bar": "missed, with an error in a change of 13% (15% among films), against a bar of 10% and 69% for predicting no change", "least_change_taken_as_resolved": "17%"}}}, "atoms_in_the_cell": {"O": 69, "P": 6, "Si": 27}, "density_g_per_cm3": 2.214, "youngs_modulus_gpa": 57.01, "mean_coordination": 4.061, "mean_bond_length_angstrom": 1.607, "formation_energy_ev_per_atom": -2.799, "static_dielectric_constant": 3.886, "refractive_index": 1.461, "tauc_gap_ev": 7.807, "bulk_modulus_gpa": 31.854, "shear_modulus_gpa": 23.72, "electronic_dielectric_constant": 2.113, "hse06_gap_between_levels_at_gamma_ev": 6.229, "failures": [], "structure_from_the_learned_potential": {"cubic_cell_side_angstrom": 11.544, "positions_angstrom": {"O": [[4.539, 0.253, 4.44], [7.846, 4.23, 2.487], [11.073, 10.546, 4.313], [0.324, 11.483, 6.7], [0.286, 3.677, 10.211], [0.172, 7.723, 9.838], [4.84, 2.23, 9.327], [4.819, 9.655, 11.057], [2.945, 2.199, 5.229], [9.193, 8.205, 9.765], [2.9, 4.678, 3.94], [3.267, 0.028, 10.37], [4.109, 7.048, 3.673], [1.913, 7.596, 7.912], [9.965, 3.287, 3.649], [10.028, 5.763, 9.009], [9.647, 0.8, 7.727], [0.893, 3.22, 3.982], [8.37, 3.767, 6.812], [5.402, 4.971, 1.591], [4.764, 0.321, 1.919], [7.933, 9.631, 8.16], [8.064, 0.753, 9.764], [6.066, 7.412, 1.859], [8.489, 6.202, 4.463], [7.457, 5.06, 8.898], [11.39, 1.209, 3.167], [5.744, 2.634, 2.715], [10.022, 3.915, 0.985], [10.321, 8.999, 7.57], [10.816, 2.004, 5.521], [0.934, 5.118, 0.607], [4.213, 5.567, 5.948], [1.984, 11.336, 4.746], [10.418, 5.669, 2.483], [5.822, 3.522, 6.387], [3.599, 8.29, 1.406], [10.381, 10.772, 1.869], [0.22, 2.329, 7.938], [5.89, 9.925, 6.54], [5.055, 9.482, 3.215], [7.491, 1.738, 5.341], [10.239, 6.462, 11.523], [6.841, 11.338, 3.526], [1.909, 5.762, 9.754], [7.063, 2.892, 10.368], [5.91, 4.821, 4.135], [4.924, 6.981, 11.174], [3.671, 0.01, 6.785], [4.637, 2.407, 0.375], [9.557, 3.463, 8.829], [6.649, 6.139, 6.263], [7.903, 8.181, 5.928], [10.513, 1.362, 9.993], [4.438, 10.001, 8.711], [3.122, 2.384, 2.605], [1.006, 9.089, 5.872], [2.757, 3.532, 10.721], [5.844, 0.091, 9.987], [9.2, 0.531, 3.767], [9.829, 10.575, 9.513], [3.546, 8.927, 6.415], [7.172, 5.593, 11.418], [2.696, 8.194, 10.398], [8.981, 6.164, 6.978], [8.192, 10.755, 5.749], [2.122, 6.877, 5.358], [5.128, 4.557, 10.311], [6.855, 1.682, 7.87]], "P": [[9.431, 0.521, 9.28], [11.139, 2.444, 4.087], [8.086, 6.607, 5.807], [9.385, 9.27, 8.652], [10.452, 11.396, 3.167], [4.498, 10.851, 10.065]], "Si": [[4.723, 8.045, 2.561], [0.733, 10.573, 5.426], [7.459, 9.584, 6.578], [9.426, 4.352, 2.468], [1.534, 4.545, 10.726], [10.292, 6.969, 9.989], [5.917, 6.246, 0.694], [6.422, 1.616, 9.456], [11.052, 1.268, 6.986], [10.92, 2.822, 9.271], [4.539, 1.933, 1.873], [4.388, 10.118, 7.111], [2.57, 3.115, 3.93], [5.286, 11.064, 3.224], [1.686, 7.338, 9.478], [8.881, 4.845, 8.097], [6.764, 4.498, 10.231], [3.275, 0.599, 5.332], [5.685, 4.965, 5.715], [2.15, 8.096, 6.421], [10.888, 5.339, 0.922], [6.246, 4.173, 2.722], [7.191, 2.682, 6.659], [4.312, 3.159, 10.523], [3.336, 6.06, 4.686], [7.833, 0.336, 4.654], [3.975, 8.281, 11.366]]}}, "structure_relaxed_by_dft": {"cubic_cell_side_angstrom": 11.539, "positions_angstrom": {"O": [[4.547, 0.261, 4.441], [7.835, 4.23, 2.491], [11.079, 10.546, 4.286], [0.313, 11.491, 6.679], [0.277, 3.692, 10.211], [0.177, 7.717, 9.838], [4.84, 2.221, 9.318], [4.826, 9.648, 11.053], [2.947, 2.208, 5.226], [9.196, 8.212, 9.753], [2.898, 4.683, 3.933], [3.282, 0.025, 10.376], [4.115, 7.046, 3.686], [1.922, 7.589, 7.912], [9.957, 3.273, 3.631], [10.023, 5.771, 8.993], [9.633, 0.809, 7.724], [0.888, 3.222, 3.979], [8.375, 3.754, 6.814], [5.391, 4.964, 1.596], [4.752, 0.312, 1.915], [7.937, 9.632, 8.152], [8.069, 0.764, 9.767], [6.063, 7.405, 1.866], [8.476, 6.195, 4.464], [7.441, 5.062, 8.889], [11.393, 1.212, 3.166], [5.731, 2.623, 2.72], [10.009, 3.91, 0.974], [10.321, 9.007, 7.565], [10.804, 2.015, 5.511], [0.933, 5.119, 0.623], [4.203, 5.559, 5.956], [1.99, 11.339, 4.744], [10.404, 5.663, 2.487], [5.824, 3.511, 6.396], [3.598, 8.284, 1.41], [10.384, 10.797, 1.836], [0.206, 2.346, 7.932], [5.892, 9.933, 6.535], [5.048, 9.478, 3.225], [7.504, 1.73, 5.331], [10.228, 6.455, 11.512], [6.845, 11.33, 3.512], [1.914, 5.76, 9.765], [7.059, 2.889, 10.365], [5.892, 4.807, 4.14], [4.923, 6.976, 11.173], [3.679, 0.018, 6.788], [4.64, 2.4, 0.372], [9.539, 3.468, 8.85], [6.642, 6.124, 6.26], [7.879, 8.163, 5.935], [10.515, 1.36, 9.989], [4.445, 10.001, 8.713], [3.11, 2.382, 2.599], [1.009, 9.097, 5.877], [2.751, 3.525, 10.726], [5.85, 0.084, 9.987], [9.211, 0.527, 3.758], [9.82, 10.578, 9.505], [3.55, 8.923, 6.418], [7.166, 5.583, 11.418], [2.701, 8.194, 10.396], [8.971, 6.155, 6.968], [8.202, 10.736, 5.729], [2.116, 6.879, 5.356], [5.119, 4.548, 10.302], [6.856, 1.66, 7.861]], "P": [[9.429, 0.531, 9.275], [11.134, 2.444, 4.078], [8.072, 6.598, 5.807], [9.386, 9.277, 8.645], [10.458, 11.396, 3.142], [4.507, 10.841, 10.064]], "Si": [[4.721, 8.04, 2.571], [0.73, 10.574, 5.41], [7.459, 9.58, 6.568], [9.416, 4.342, 2.463], [1.532, 4.543, 10.736], [10.29, 6.971, 9.981], [5.913, 6.238, 0.701], [6.428, 1.606, 9.452], [11.038, 1.279, 6.975], [10.911, 2.83, 9.273], [4.527, 1.924, 1.87], [4.39, 10.117, 7.111], [2.565, 3.119, 3.925], [5.287, 11.062, 3.222], [1.691, 7.334, 9.476], [8.872, 4.842, 8.095], [6.756, 4.496, 10.226], [3.28, 0.607, 5.334], [5.673, 4.951, 5.72], [2.147, 8.098, 6.42], [10.878, 5.339, 0.925], [6.236, 4.161, 2.728], [7.196, 2.665, 6.654], [4.303, 3.146, 10.516], [3.329, 6.059, 4.69], [7.844, 0.329, 4.637], [3.976, 8.279, 11.366]]}}, "run_times": ["melt and quench on the learned potential PET-MAD-S 1.6, 6 runs (102 atoms): 7,187 to 7,778 s each on 4 vCPUs (AMD EPYC).", "r²SCAN+rVV10 relaxation in VASP, 6 runs (102 atoms): 231 to 1,124 s each on 16 vCPUs (AMD EPYC, Intel Xeon).", "r²SCAN response to a field in VASP, 4 runs (102 atoms): 877 to 1,546 s each on 16 vCPUs (AMD EPYC, Intel Xeon).", "r²SCAN+rVV10 force constants in VASP, 4 runs (102 atoms): 403 to 863 s each on 16 vCPUs (AMD EPYC, Intel Xeon).", "r²SCAN+rVV10 elastic constants in VASP, 6 runs (102 atoms): 722 to 1,436 s each on 16 vCPUs (AMD EPYC, Intel Xeon).", "HSE06 levels in VASP, 4 runs (102 atoms): 115 to 156 s each on 16 vCPUs (AMD EPYC, Intel Xeon).", "r²SCAN optical spectrum in VASP, 4 runs (102 atoms): 301 to 840 s each on 16 vCPUs (AMD EPYC, Intel Xeon).", "r²SCAN response to a field in VASP (again, by damped steps, as the Born charges had missed their sum rule), 2 runs (102 atoms): 1,224 to 1,338 s each on 16 vCPUs (Intel Xeon)."]}